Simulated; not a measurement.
{"formula": "KNa4H5", "space_group": "C2/m", "property": "spin–orbit splittings at the band edges", "method": {"name": "r²SCAN with spin–orbit coupling", "program": "dft", "known_error": "In our tests on 11 semiconductors with no atom heavier than tellurium, r²SCAN's split-off energies were typically 5% under the measured ones (in Carrier and Wei, arXiv:cond-mat/0403409), while its gaps are usually too narrow, and its spin splittings have had only one test against measurement (Sakano et al., arXiv:1205.3005)."}, "notes": ["The bands, and so the gap, were made self-consistent with spin–orbit coupling, with no atom moved.", "The crystal has an inversion, which with time reversal keeps every level twofold, so no band's spins are split.", "Coordinates of k are in the reciprocal axes of the conventional cell.", "The remaining notes are on the crystal's structure and ground state.", "The gap in r²SCAN is typically 20 to 30% too narrow, by our tests."], "structure": {"cell": {"a": 11.671, "b": 3.496, "c": 8.732, "beta": 119.1}, "sites": [["K", "2a", 0, 0, 0], ["Na", "4i", 0.192, 0, 0.788], ["Na", "4i", 0.3974, 0, 0.5889], ["H", "2c", 0, 0, 0.5], ["H", "4i", 0.2079, 0, 0.3153], ["H", "4i", 0.3925, 0, 0.1213]], "relaxed_in": "r²SCAN", "starting_structure": "a calculated one from the Alexandria database"}, "values": {"r²SCAN_gap_without_the_coupling_eV": 3.98, "r²SCAN_gap_with_the_coupling_eV": 3.98, "valence_top_at": "zone-boundary point k = (0, 0, 0.5)", "conduction_bottom_at": "zone-boundary point k = (0.5, 0.5, −0.5)", "valence_spin_splitting_meV": 0, "valence_spin_splitting_coefficient_α_eV_Å": 0, "conduction_spin_splitting_meV": 0, "conduction_spin_splitting_coefficient_α_eV_Å": 0}, "ground_state": {"method": "r²SCAN", "program": "dft", "energy_above_hull_meV_per_atom": 26, "magnetic_order": "none"}, "notes_on_the_results": {"notes": ["Without the coupling, neither edge is a threefold level that lies clear of the other bands, so no split-off energy is given."]}, "run_times": {"this_property": ["r²SCAN+SOC single point with band energies (10 atoms, 81 k-points, with a search for the band edges over many further k-points): 6 s on 16 vCPUs (Intel Xeon)."]}}